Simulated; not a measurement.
{"formula": "Sc3CuS", "space_group": "Cmcm", "property": "surface energy and work function", "of": {"face": "(0 0 1)", "terminations": ["ScCu, with Sc at 1.67 Å beneath it as cut", "Sc, with S at 0.68 Å beneath it as cut"]}, "method": {"name": "r²SCAN on a slab", "program": "dft", "known_error": "In our r²SCAN tests on four faces of Fe and Ni, work functions were 0.25 to 1.0 eV too low, and Fe's mean surface energy matched measurement; other magnets' are untested."}, "notes": ["The slab was started in the crystal's magnetic order, and no other was tried at the face.", "The surface stress is rough: in our test on one face of a metal, it went from 0.8 to 1.9 N/m with the mesh and the thickness.", "The cut breaks 29.0 Sc–Sc (3.34 to 3.64 Å), 14.5 Sc–Cu (2.73 to 3.26 Å) and 4.8 Sc–S (2.52 Å) bonds per nm², for the two new faces together.", "The slab's two sides differ, so its energy and stress are their means, and any pair of numbers is in the order of the terminations.", "The slab is bare and stoichiometric. A learned potential (PET-OMat) chose its cut and starting positions, from which r²SCAN relaxed it, with its middle held. A reconstruction may have been missed, and no other thickness was tried."], "caution": "The crystal's structure or ground state is in some doubt; see the notes after the results.", "structure": {"cell": {"a": 3.556, "b": 11.637, "c": 9.402}, "sites": [["Sc", "4c", 0, 0.0771, 0.25], ["Sc", "8f", 0, 0.3546, 0.0723], ["Cu", "4c", 0, 0.7486, 0.25], ["S", "4a", 0, 0, 0]], "relaxed_in": "r²SCAN", "starting_structure": "a calculated one from the Open Quantum Materials Database", "slab": {"atoms": 20, "thickness_A": 18.8, "surface_cell": {"a": 3.56, "b": 6.08, "gamma": 73.0}}}, "values": {"mean_surface_energy_J_per_m2": 1.34, "work_function_eV": [3.6, 3.27], "mean_tensile_surface_stress_averaged_over_directions_N_per_m": 0.2, "outer_atoms_move_out_from_slab_middle_A": [{"Sc": -0.06, "Cu": -0.25}, {"Sc": -0.46}]}, "ground_state": {"method": "r²SCAN", "program": "dft", "energy_above_hull_meV_per_atom": 33, "magnetic_order": "antiferromagnetic", "kind_of_order_is_decided_in_this_method": false}, "notes_on_the_results": {"notes": ["Another cut of this face gives 1.41 J/m², as the mean of its two sides.", "Another cut of this face gives 1.46 J/m².", "The remaining notes are on the crystal's structure and ground state.", "The magnetic order is undecided, since the lowest states are too close to rank with confidence. Only some starts reach its moments, and DFT often gives such a metal moments that the real one lacks, so this one's may not be real."]}, "run_times": {"this_property": ["The learned potential PET-OMat, first guess at the structure, which DFT may not use (10 atoms): 9 s on 4 vCPUs (AMD EPYC).", "The learned potential PET-OMat, screening and relaxations of candidate slabs, 3 runs (at most 96 atoms): from 30 s (1 face) to 4.3 min (14 faces) on 16 vCPUs, summing to 5.4 min.", "r²SCAN relaxation in a fixed cell, 6 runs (spin-polarised, cell with vacuum, 5 steps): from 3.9 min (20 atoms, 66 k-points) to 15 min (40 atoms, 44 k-points) on 16 vCPUs, summing to 46 min.", "r²SCAN single point, 9 runs (spin-polarised): from 70 s (10 atoms, 1,050 k-points) to 12 min (40 atoms, 80 k-points, cell with vacuum) on 16 vCPUs, summing to 46 min.", "Together these used 26 vCPU-hours.", "These runs were for 5 cuts of its faces together."]}}